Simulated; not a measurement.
{"title": "HI splitting its H–I bond, from starts over Ga and NH, on GaN(10-10), with one F on each top Ga and one H on each top N", "sort": "an etchant's dissociation", "process": "chemical etching, by neutral molecules or atoms in a vacuum, with no ions, light or solvent", "equation": "*NH + HI(g) → I (on 1 Ga) + *NH–H", "notation": "A star marks an atom that is bound to the rest of the solid, a dot a dangling bond, and (g) one molecule or atom in the gas.", "surface": "GaN(10-10), with one F on each top Ga and one H on each top N.", "molecules": ["HI, hydrogen iodide"], "series": [{"series": "A molecule parts over two of the surface's atoms (the proton's relay: none; the surface: GaN(10-10), with one F on each top Ga and one H on each top N; the atoms to which its halves are drawn: Ga and NH)", "what_changes": "the etchant", "here": "HI"}, {"series": "A molecule parts over two of the surface's atoms (the etchant: HI; the proton's relay: none; the atoms to which its halves are drawn: a cation and NH)", "what_changes": "the surface and its site", "here": "GaN(10-10), with one F on each top Ga and one H on each top N; Ga and NH"}], "method": {"slab": "The slab was cut from the bulk crystal, with 4 bilayers and the same ending on its back. That and the lowest 2 bilayers are held. The best arrangements from annealing with the learned potential PET-MAD-S were at most 0.01 eV lower in DFT. For this record DFT relaxed all but the 60 held atoms of the slab's 120 (Ga₄₈N₄₈H₁₂F₁₂), in a periodic cell of 10.85 by 10.35 Å at 118° (0.99 nm²) that is 27.5 Å high. The cell's sides and the held atoms' places were set beforehand, with our DFT code, another plane-wave PAW code.", "dft": "Plane-wave PAW DFT in VASP 6.6.1, with a cutoff of 500 eV, the Γ point alone, Gaussian smearing of 0.01 eV and a dipole correction. Each gas is one molecule in a box, at the same cutoff. The PAW datasets are VASP's F_GW_new, Ga_d, H_GW, I and N_GW_new, whose projectors are applied in real space on slabs. Structures were converged on r²SCAN+rVV10's own forces, to 0.03 eV/Å unless a doubt says otherwise, by our optimiser, in which a learned potential only chooses the next point. A few later relaxations took BFGS steps instead. Each energy is then a single point from a fresh start, with its total moment held at a whole number. Where a closed shell on a slab had orbitals that polarise easily, or a narrow gap, a start with opposed moments was tried too, and a triplet if that won, if the gap was narrow or, in r²SCAN+rVV10, if one atom had filled and empty levels close together. A molecule with a small gap was tried at other total moments. Other methods began from r²SCAN+rVV10's moments, and on a slab kept an open shell's total. The lowest state is given, and that search can miss a lower one. The values in HSE06-D3(BJ), rev-vdW-DF2 and RPBE are such single points on r²SCAN+rVV10's structures, and not those methods' own minima or saddles. RPBE has no dispersion term, so can put a state that dispersion binds, as it does a large adsorbed molecule, far too high. The values on a finer k-mesh are single points on the same structures. Short launches in RPBE start each run, seed its spins, and print the charges of r²SCAN+rVV10's orbitals, which they then hold still. Their energies and forces, of which VASP can warn, aren't used. HSE06's exact exchange is on VASP's coarser grid (PRECFOCK = Fast), which by an estimate puts about 1% of such cases off by 0.02 to 0.05 eV, or over 10% of a small value.", "search": "Paths were searched with the potential PET-MAD (PET-MAD-S 1.6, learned from r²SCAN without spin), with D3(BJ) added. From 6 choices of reacting atoms it relaxed 103 poses with the bonds half made, tried to climb from 9 of them to saddles, and drove the bonds from 10 other starts, and found 15 paths, repeats included. The choices were of these sorts: over two bonded atoms; over two atoms that aren't bonded. 3 of the lowest paths were then tried in DFT. The record gives one that runs downhill from the gas if there is one, and otherwise the lowest, preferring those without side reactions. Each saddle has a negative curvature in DFT, and was followed down on both sides. A lower path, or another reaction altogether, may exist. Any barrier between the gas and the path's start wasn't searched for in DFT. Beside those counts, a second search from 29 new starts, with another learned potential, offered DFT two further paths. DFT's first path ends with a whole molecule of HI, and has its top at +1.42 eV and its products at -0.48 eV, from the reactants apart in r²SCAN+rVV10. So DFT tried again with up to three other proposals that end in the named product, and the record gives the best of those.", "zero_point_terms": "They are harmonic, from the vibrations of 10 atoms at and around the reacting bonds, with all the others held. DFT's are from central differences of 0.03 Å, which soften the turning of an X–H, so that a free H₂'s or HF's reads up to about 200i cm⁻¹. "}, "known_errors": ["This sort of step hasn't been checked against measurements. Where 17 saddles from the same search were set against experiments, mostly for small molecules on silicon and metals, r²SCAN+rVV10's energy from the gas was off by 0.38 eV on average (70% of their mean size), and too low in 16. These checks, and any counts of repeated searches, are from calculations in our DFT code, another code. The quickest 26 of 28 steps that were searched afresh in both codes had the same sort of outcome, though in one a search found only a part of the path. Their r²SCAN+rVV10 barriers and other energies differed by a mean 0.018 eV (under 2%), and by at most 0.05 eV but for two reaction energies (0.13 and 0.28 eV), whose searches probably found different products. The other 2 weren't compared.", "In a random 44 steps with a whole barrier, a harder search from another seed moved that by a mean 0.04 eV (3%), and lowered no highest saddle by over 0.05 eV, but in two it found only a barrier 0.3 or 0.5 eV (5 or 48%) higher. Of eight with a partial or stray path, it lowered one by 1.05 eV (75% of those barriers' mean). Of 11 with no barrier, it gave a saddle in one. ", "Energies are electronic ones, extrapolated to no smearing, with no zero-point, thermal or entropy terms and no spin–orbit coupling. They hold for this slab and coverage, and the slab's size wasn't varied for this case."], "reacting_bonds": {"mechanism_searched": "The molecule's I is drawn towards Ga, but may end elsewhere. Its H goes to NH.", "site_and_mechanism": "over two bonded atoms", "bonds_to_form": ["N91–H122"], "bonds_to_break": ["I121–H122"], "pairs_that_the_search_drew_together": ["Ga85–I121"]}, "outcome": "One saddle was found on the path. ", "values": [{"quantity": "barrier", "definition": "The energy of the saddle less that of the path's start.", "eV": {"r²SCAN+rVV10": 1.97, "HSE06-D3(BJ)": 2.07, "rev-vdW-DF2": 1.96, "RPBE": 2.25, "r²SCAN+rVV10 on a finer k-mesh": 1.97}, "agreement": "The slab's 3 methods with dispersion span 0.11 eV, or 6% of r²SCAN+rVV10's value.", "zero_point_term_to_add_eV": {"r²SCAN+rVV10": -0.06}}, {"quantity": "saddle's energy from the gas", "definition": "The energy of the saddle less that of the reactants apart. It's negative where the saddle lies below the gas's level.", "eV": {"r²SCAN+rVV10": 1.49, "HSE06-D3(BJ)": 1.52, "rev-vdW-DF2": 1.54, "RPBE": 2.28, "r²SCAN+rVV10 on a finer k-mesh": 1.49}, "agreement": "The slab's 3 methods with dispersion agree on the sign, and span 0.05 eV, or 3% of r²SCAN+rVV10's value. RPBE, without dispersion, has the same sign as r²SCAN+rVV10.", "zero_point_term_to_add_eV": {"r²SCAN+rVV10": -0.03}}, {"quantity": "reverse barrier", "definition": "The energy of the saddle less that of the path's end.", "eV": {"r²SCAN+rVV10": 0.63, "HSE06-D3(BJ)": 0.72, "rev-vdW-DF2": 0.59, "RPBE": 0.58, "r²SCAN+rVV10 on a finer k-mesh": 0.64}, "agreement": "The slab's 3 methods with dispersion span 0.13 eV, or 21% of r²SCAN+rVV10's value.", "zero_point_term_to_add_eV": {"r²SCAN+rVV10": -0.19}}, {"quantity": "largest rise", "definition": "Each method's own largest rise from one state to a later one, between the reactants and the products, among the states that it calculated. In r²SCAN+rVV10 it's from the path's start to the saddle.", "eV": {"r²SCAN+rVV10": 1.97, "HSE06-D3(BJ)": 2.07, "rev-vdW-DF2": 1.96, "RPBE": 2.28, "r²SCAN+rVV10 on a finer k-mesh": 1.97}, "agreement": "The slab's 3 methods with dispersion span 0.11 eV, or 6% of r²SCAN+rVV10's value.", "zero_point_term_to_add_eV": {"r²SCAN+rVV10": -0.06}}, {"quantity": "adsorption energy", "definition": "The energy of the path's start less that of the reactants apart. It's negative where the gas binds, before it reacts. Only places near the reacting sites were searched.", "eV": {"r²SCAN+rVV10": -0.48, "HSE06-D3(BJ)": -0.55, "rev-vdW-DF2": -0.42, "RPBE": 0.03, "r²SCAN+rVV10 on a finer k-mesh": -0.48}, "agreement": "The slab's 3 methods with dispersion agree on the sign, and span 0.13 eV, or 27% of r²SCAN+rVV10's value.", "zero_point_term_to_add_eV": {"r²SCAN+rVV10": 0.03}}, {"quantity": "reaction energy", "definition": "The energy of the path's end less that of the reactants apart. It's negative where the step releases energy. The product is the minimum in which this path ends, and may not be the lowest.", "eV": {"r²SCAN+rVV10": 0.86, "HSE06-D3(BJ)": 0.8, "rev-vdW-DF2": 0.95, "RPBE": 1.7, "r²SCAN+rVV10 on a finer k-mesh": 0.86}, "agreement": "The slab's 3 methods with dispersion agree on the sign, and span 0.15 eV, or 17% of r²SCAN+rVV10's value. RPBE, without dispersion, has the same sign as r²SCAN+rVV10.", "zero_point_term_to_add_eV": {"r²SCAN+rVV10": 0.16}}, {"quantity": "reaction energy to the lowest product found", "definition": "The energy of the same bond's splitting, to the lowest product found, which a later test on this surface had reached, and DFT relaxed again here. No path to that product was calculated. This case's series take this value. In it Ga89 is bonded to N95, N80, N83 and I121; N91 is bonded to H103, H122, Ga76 and Ga74; I121 is bonded to Ga89; H122 is bonded to N91. The lowest product also has Ga85–F99 and Ga87–F101 formed, and Ga85–N91, Ga87–F99 and Ga89–F101 parted, which its energy includes.", "eV": {"r²SCAN+rVV10": 0.3, "HSE06-D3(BJ)": 0.22, "rev-vdW-DF2": 0.46, "RPBE": 1.25, "r²SCAN+rVV10 on a finer k-mesh": 0.3}, "agreement": "The slab's 3 methods with dispersion agree on the sign, and span 0.24 eV, or 80% of r²SCAN+rVV10's value. RPBE, without dispersion, has the same sign as r²SCAN+rVV10."}], "rate_constants": {"about": "log₁₀ of rates in s⁻¹ over one saddle at one site, by harmonic transition-state theory. Each takes its method's energies, and r²SCAN+rVV10's quantum vibrations of the atoms that the zero-point terms cover, with those under 50 cm⁻¹ raised to that. The spread is that of the methods with dispersion. It isn't the whole error, since tunnelling, other paths, anharmonic motion and the other atoms' entropy are left out. None is given where a barrier is too low for the theory, or from a molecule that the method binds by under 3kT. They haven't been checked against measurements, and aren't rates of growth or etching.", "tables": [{"of": "From the gas over the saddle. It's for a free site and an ideal gas at 1 Torr, and holds while adsorbed molecules mostly desorb again. None is given where they would mostly fill the site.", "rates": [{"celsius": 25, "log10_per_second": {"r²SCAN+rVV10": -22.7, "HSE06-D3(BJ)": -23.2, "rev-vdW-DF2": -23.5, "RPBE": -36.0}, "spread_in_decades": 0.8}, {"celsius": 250, "log10_per_second": {"r²SCAN+rVV10": -12.0, "HSE06-D3(BJ)": -12.2, "rev-vdW-DF2": -12.5, "RPBE": -19.6}, "spread_in_decades": 0.5}, {"celsius": 600, "log10_per_second": {"r²SCAN+rVV10": -6.1, "HSE06-D3(BJ)": -6.3, "rev-vdW-DF2": -6.4, "RPBE": -10.7}, "spread_in_decades": 0.3}]}, {"of": "From the path's start over the saddle. The molecule can desorb instead, so this doesn't rank gases by how readily they react.", "rates": [{"celsius": 25, "log10_per_second": {"r²SCAN+rVV10": -20.5, "HSE06-D3(BJ)": -22.1, "rev-vdW-DF2": -20.4, "RPBE": null}, "spread_in_decades": 1.7}, {"celsius": 250, "log10_per_second": {"r²SCAN+rVV10": -6.7, "HSE06-D3(BJ)": -7.6, "rev-vdW-DF2": -6.6, "RPBE": null}, "spread_in_decades": 1.0}, {"celsius": 600, "log10_per_second": {"r²SCAN+rVV10": 0.7, "HSE06-D3(BJ)": 0.1, "rev-vdW-DF2": 0.7, "RPBE": null}, "spread_in_decades": 0.6}]}, {"of": "Backwards from the path's end over the saddle.", "rates": [{"celsius": 25, "log10_per_second": {"r²SCAN+rVV10": 5.1, "HSE06-D3(BJ)": 3.7, "rev-vdW-DF2": 5.9, "RPBE": 6.0}, "spread_in_decades": 2.2}, {"celsius": 250, "log10_per_second": {"r²SCAN+rVV10": 8.5, "HSE06-D3(BJ)": 7.7, "rev-vdW-DF2": 9.0, "RPBE": 9.0}, "spread_in_decades": 1.3}, {"celsius": 600, "log10_per_second": {"r²SCAN+rVV10": 10.4, "HSE06-D3(BJ)": 9.9, "rev-vdW-DF2": 10.7, "RPBE": 10.7}, "spread_in_decades": 0.8}]}]}, "states": {"about": "All of these are r²SCAN+rVV10's, unless a key names another method. An atom's number is its place in the cell, and a bonded neighbour is any atom within about 1.3 times the sum of the covalent radii, which at a saddle can be a mere contact. Energies count from the surface before the step, with any arriving gas far away. An imaginary wavenumber is from DFT's curvature along a direction that the optimiser's model gave, so its size is roughly a lower limit. Stiff vibrations are the harmonic ones above 1300 cm⁻¹, of the atoms around the reacting bonds alone. A slab's gap and edges are those of the whole thin slab at its k-points, surface states and underside included, so they aren't the material's own. Where a molecule has no bound empty level, its LUMO is a state of its box. The dipole is the whole cell's, and is positive where its positive end is on top. Bader's charges are from VASP's smooth valence density, in basins that critic2 found, and in tests lay up to 0.23 e from those of our DFT code (about 6% of Si's, and 10% of H's). ", "in_order": [{"state": "the surface before the step", "is": "a minimum", "stiff_vibrations_per_cm": [3362], "bonded_neighbours_Å": {"Ga85": "F97 1.78, N91 1.94, N79 1.94, N81 1.94", "N91": "H103 1.03, Ga85 1.94, Ga74 1.94, Ga76 1.94"}, "bader_charges_e": {"Ga85": 1.75, "N91": -1.53}, "gap_eV": {"r²SCAN+rVV10": 2.89, "HSE06-D3(BJ)": 3.85}, "band_edges_from_the_vacuum_eV": {"r²SCAN+rVV10": {"highest_filled": -8.09, "lowest_empty": -5.2}, "HSE06-D3(BJ)": {"highest_filled": -8.71, "lowest_empty": -4.86}}, "dipole_e_Å": -0.02}, {"state": "the arriving gas", "is": "a molecule of HI", "lengths_Å": {"I121–H122": 1.61}, "stiff_vibrations_per_cm": [2345], "bonded_neighbours_Å": {"I121": "H122 1.61", "H122": "I121 1.61"}, "bader_charges_e": {"I121": 0.04, "H122": -0.04}, "homo_lumo_gap_eV": {"r²SCAN+rVV10": 5.61, "HSE06-D3(BJ)": 6.2}}, {"state": "the path's start", "is": "a minimum", "energy_eV": -0.48, "lengths_Å": {"N91–H122": 4.06, "I121–H122": 1.62, "Ga85–I121": 4.21}, "stiff_vibrations_per_cm": [2316, 3322], "bonded_neighbours_Å": {"Ga85": "F97 1.79, N91 1.94, N79 1.94, N81 1.94", "N91": "H103 1.03, Ga85 1.94, Ga76 1.94, Ga74 1.94", "I121": "H122 1.62", "H122": "I121 1.62"}, "bader_charges_e": {"Ga85": 1.75, "N91": -1.54, "I121": 0.07, "H122": 0.0, "sum over the atoms from the gas": 0.07}, "gap_eV": {"r²SCAN+rVV10": 2.54, "HSE06-D3(BJ)": 3.34}, "dipole_e_Å": 0.12}, {"state": "the saddle", "is": "a saddle", "energy_eV": 1.49, "lengths_Å": {"N91–H122": 1.22, "I121–H122": 1.97, "Ga85–I121": 3.04}, "angles_deg": {"I121–H122–N91": 177}, "imaginary_wavenumber_per_cm": 484, "stiff_vibrations_per_cm": [1587, 2802], "bonded_neighbours_Å": {"Ga85": "F97 1.81, N79 1.94, N81 1.96, N91 2.25, I121 3.04", "N91": "H103 1.06, H122 1.22, Ga74 1.97, Ga76 2.00, Ga85 2.25", "I121": "H122 1.97, Ga85 3.04", "H122": "N91 1.22, I121 1.97"}, "bader_charges_e": {"Ga85": 1.72, "N91": -1.54, "I121": -0.36, "H122": 0.33, "sum over the atoms from the gas": -0.03}, "gap_eV": {"r²SCAN+rVV10": 2.08, "HSE06-D3(BJ)": 2.85}, "dipole_e_Å": -0.09}, {"state": "the path's end", "is": "a minimum", "energy_eV": 0.86, "lengths_Å": {"N91–H122": 1.02, "I121–H122": 2.34, "Ga85–I121": 2.58}, "stiff_vibrations_per_cm": [1633, 3020, 3277], "bonded_neighbours_Å": {"Ga85": "F97 1.85, N81 1.99, N79 2.01, I121 2.58", "N91": "H122 1.02, H103 1.05, Ga76 1.93, Ga74 1.94", "I121": "Ga85 2.58", "H122": "N91 1.02"}, "bader_charges_e": {"Ga85": 1.54, "N91": -1.48, "I121": -0.32, "H122": 0.41, "sum over the atoms from the gas": 0.09}, "gap_eV": {"r²SCAN+rVV10": 2.5, "HSE06-D3(BJ)": 3.32}, "dipole_e_Å": 0.0, "other_bonds_since_the_reactants": "Ga85–N91 parted"}]}, "structures": {"about": "Positions in Å of the reacting groups and the atoms that hold them, with the vacuum along +z. The minima and saddles are r²SCAN+rVV10's. The slab is periodic in its plane, so two bonded atoms may be printed a cell apart.", "the path's start": "Ga74 -4.94 9.11 15.87; Ga76 -2.15 10.63 15.87; N79 -3.40 6.26 15.82; N81 -0.61 7.78 15.82; Ga85 -2.30 7.56 16.75; N91 -3.22 9.26 16.74; F97 -1.93 6.85 18.35; H103 -3.41 9.56 17.71; I121 -4.65 8.50 20.12; H122 -3.88 7.08 20.11", "the saddle": "Ga74 -4.97 9.09 15.86; Ga76 -2.10 10.62 15.83; N79 -3.38 6.27 15.92; N81 -0.63 7.80 15.84; Ga85 -2.19 7.41 16.96; N91 -3.29 9.38 16.85; F97 -1.16 6.72 18.27; H103 -3.53 10.15 17.55; I121 -3.88 7.68 19.48; H122 -3.47 8.73 17.87", "the path's end": "Ga74 -5.00 9.10 15.85; Ga76 -2.12 10.69 15.82; N79 -3.33 6.25 15.95; N81 -0.65 7.78 15.91; Ga85 -2.01 7.10 17.20; N91 -3.42 9.67 16.82; F97 -0.64 6.45 18.26; H103 -3.76 10.29 17.58; I121 -3.20 7.69 19.41; H122 -3.04 8.94 17.43"}, "run_times": ["search for the step's paths with the learned potential PET-MAD and D3(BJ) (122 atoms): 3,752 s on 16 vCPUs (AMD EPYC).", "starts for a second search with the learned potential PET-MAD and D3(BJ) (122 atoms): 425 s on 8 vCPUs (AMD EPYC).", "searches for saddles and their ends with a learned potential, and not DFT (122 atoms): 85 s on one shared H100.", "single points on a second search's paths with the learned potential PET-MAD and D3(BJ) (122 atoms): 58 s on 4 vCPUs (Intel Xeon).", "r²SCAN+rVV10 relaxation in VASP, with the learned potential PET-MAD choosing the steps, 6 runs (120 to 122 atoms): 357 to 821 s each on 32 vCPUs (AMD EPYC, Intel Xeon).", "r²SCAN+rVV10 single point in VASP, after a rough start in RPBE, 22 runs (120 to 122 atoms): 305 to 1,744 s each on 32 vCPUs (AMD EPYC, Intel Xeon).", "r²SCAN+rVV10 relaxation of a molecule in VASP, with the learned potential PET-MAD choosing the steps (2 atoms): 52 s on 8 vCPUs (AMD EPYC).", "r²SCAN+rVV10 single point of a molecule in VASP, after a rough start in RPBE, 2 runs (2 atoms): 42 to 125 s each on 8 vCPUs (AMD EPYC).", "r²SCAN+rVV10 search for saddles and their ends in VASP, with the learned potential PET-MAD choosing the steps, 2 runs (122 atoms): 5,184 to 12,526 s each on 32 vCPUs (AMD EPYC, Intel Xeon).", "search for the lowest product with the learned potential PET-MAD and D3(BJ) (122 atoms): 477 s on 16 vCPUs (AMD EPYC).", "r²SCAN+rVV10 relaxation in VASP, by BFGS steps, 2 runs (122 atoms): 1,274 to 1,344 s each on 32 vCPUs (Intel Xeon).", "rev-vdW-DF2 single point in VASP, after a rough start in RPBE, 8 runs (120 to 122 atoms): 325 to 960 s each on 16 vCPUs (AMD EPYC).", "RPBE single point in VASP, after a rough start in RPBE, 8 runs (120 to 122 atoms): 282 to 801 s each on 16 vCPUs (AMD EPYC, Intel Xeon).", "HSE06-D3(BJ) single point in VASP, after a rough start in RPBE, 8 runs (120 to 122 atoms): 663 to 3,501 s each on 32 vCPUs (AMD EPYC, Intel Xeon).", "rev-vdW-DF2 single point of a molecule in VASP, after a rough start in RPBE (2 atoms): 33 s on 8 vCPUs (AMD EPYC).", "RPBE single point of a molecule in VASP, after a rough start in RPBE (2 atoms): 17 s on 8 vCPUs (AMD EPYC).", "HSE06-D3(BJ) single point of a molecule in VASP, after a rough start in RPBE (2 atoms): 26 s on 8 vCPUs (AMD EPYC).", "r²SCAN+rVV10 force constants by finite differences in VASP, 8 runs (120 to 122 atoms): 4,966 to 12,427 s each on 32 vCPUs (AMD EPYC, Intel Xeon).", "r²SCAN+rVV10 force constants by finite differences in VASP (2 atoms): 300 s on 8 vCPUs (AMD EPYC)."]}